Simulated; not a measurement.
{"formula": "LaZnAsO", "space_group": "P4/nmm", "property": "point defect", "of": {"defect": "Zn vacancy"}, "method": {"name": "r²SCAN supercell at one k-point, searched from several starting structures in PBEsol, corrected for its size, and set against HSE06's band edges", "program": "VASP 6.6.1, with our DFT code for the band edges and the permittivity, and pydefect 0.10.1 for the correction", "known_error": "This sort of defect wasn't checked systematically, but donors' levels deeper than 0.1 eV were 0.4 eV from measured ones on average, and anion vacancies' 0.6 eV; formation energies were 0.5 eV off for Schottky and Frenkel pairs, nearly all in halides, and a like calculation of neutral oxygen vacancies was 0.8 eV off."}, "notes": ["Charges from +2 to −2 were calculated, in a supercell of 64 atoms whose images lie 11.6 Å apart. There, at one mean-value k-point, away from Γ, VASP relaxed 20 defect structures with PBEsol, and then, with r²SCAN, the best at each charge that the defect held. A relaxation stops, often at its first step in the second functional, once it is predicted to gain under 4 meV more in the first or 8 meV in the second, and that gain is counted. One that runs out of steps may have up to 50 meV left. The size correction (after Kumagai and Oba) uses a static permittivity of 20 to 26 by axis.", "At a charge of 0 or above, the vacancy's holes can bond the anions around it in many ways. So further starting structures brought those anions together, or moved one towards the empty site. The most promising new structures, if any, were also relaxed in r²SCAN, and count where it finds them clearly lower. A still lower one isn't ruled out."], "caution": "Some of these results are doubtful; see the notes after them.", "values": {"host_band_gap_eV": 1.31, "stable_charges": [0, -1, -2], "transition_levels": [{"charges": "0/-1", "above_valence_band_eV": 0.01, "below_conduction_band_eV": 1.29, "kind": "shallow acceptor"}, {"charges": "-1/-2", "above_valence_band_eV": 0.06, "below_conduction_band_eV": 1.25, "kind": "shallow acceptor"}], "formation_energy_with_fermi_level_at_valence_band_top_eV": {"0": 1.39, "-1": 1.41, "-2": 1.47}, "formation_energy_with_fermi_level_in_mid_gap_eV": 0.16, "growth_for_these_energies": {"favours_the_defect": "most", "chemical_potentials_from_elements_at_0_K_eV": {"Zn": -0.74}, "in_equilibrium_with": ["solid LaAsO from Alexandria"]}, "opposite_growth": {"chemical_potentials_from_elements_at_0_K_eV": {"Zn": 0.0}, "in_equilibrium_with": ["elemental Zn"], "adds_to_formation_energy_eV": 0.74}}, "structure": {"origin_choice": 2, "cell": {"a": 4.09, "c": 9.109}, "sites": [["La", "2c", 0.25, 0.25, 0.3662], ["Zn", "2a", 0.75, 0.25, 0], ["As", "2c", 0.25, 0.25, 0.8314], ["O", "2b", 0.75, 0.25, 0.5]], "relaxed_in": "r²SCAN", "starting_structure": "a calculated one from the Materials Project"}, "ground_state": {"method": "r²SCAN", "program": "our DFT code", "energy_above_hull_meV_per_atom": 0, "magnetic_order": "none"}, "notes_on_the_results": {"notes": ["Aligned by the mean electrostatic potential, HSE06's valence-band top lies 0.22 eV below r²SCAN's, and its conduction-band bottom 0.21 eV above r²SCAN's, whose gap is 0.88 eV with the supercell's settings. Unless it is said below, a deep level stays put while those edges move, so its depth changes by that edge's shift.", "The level (0/−1) is shallow: no deeper state of its hole was found by a search that began in PBEsol, and a hydrogen-like model with a calculated band mass of 0.64 free-electron masses binds it by roughly 0.015 eV. The level (−1/−2) is shallow: no deeper state of its hole was found by a search that began in PBEsol, and a hydrogen-like model with a calculated band mass of 0.64 free-electron masses binds it by roughly 0.06 eV.", "At a charge of −2, its 4 nearest As (at first 2.56 Å away) move about 0.05 Å outwards, and its 4 nearest Zn (at first 2.89 Å away) move about 0.2 Å inwards.", "At a charge of 0 it or the atoms near it can rearrange, but the best such structure that was found misses being stable by 0.04 eV where it comes nearest: its 4 nearest As (at first 2.56 Å away) move by up to 0.2 Å outwards and 0.8 Å inwards, and its 4 nearest Zn (at first 2.89 Å away) move by up to 0.5 Å outwards and 0.2 Å inwards, and two As have formed a bond of 2.63 Å.", "With the Fermi level at the valence-band top, the formation energy is 1.85 eV at a charge of +2. By these runs that charge is never stable, and in a larger cell the defect may not keep it.", "O₂ is taken as no richer than at 1000 K and 1 bar, and all else is at 0 K. With the Fermi level less than 0.58 eV below the conduction-band bottom its energy is below zero, so it would form until it had pushed the Fermi level back.", "The remaining notes are on the crystal's structure and ground state.", "At its size, the gap in r²SCAN is typically 20 to 40% too narrow, by our tests, and can be under half the real one."]}, "run_times": {"this_property": ["Our DFT code, r²SCAN single point (8 atoms, 64 k-points): 7 s on 4 vCPUs (AMD EPYC).", "Our DFT code, HSE06 single point with band energies (8 atoms, 147 k-points, bands at 3 k-points): 74 s on 16 vCPUs (AMD EPYC).", "Our DFT code, r²SCAN single point with band energies (8 atoms, 128 k-points, bands at 4 k-points): 8 s on 4 vCPUs (AMD EPYC).", "Our DFT code, r²SCAN DFPT Γ-point phonons, permittivity and Born charges with their ground state (8 atoms, 144 k-points, 1,152-point k-mesh for the density and further k-points of its own for the field's response): 57 s on 16 vCPUs (AMD EPYC).", "pydefect, finite-size charge corrections, 17 runs: 2 to 3 s each on 4 vCPUs (AMD EPYC), summing to 38 s.", "Its runs, timed or not, include those on the perfect crystal, and any on an element, but not those behind its hull of competing phases."]}}